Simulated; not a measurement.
{"formula": "Y2IrGe", "space_group": "P2_1/m", "property": "Mössbauer parameters", "of": {"nucleus": "193Ir"}, "method": {"name": "r²SCAN", "program": "dft", "known_error": "These runs use's own PAW data, which differ from the ground state's."}, "notes": ["Spin–orbit coupling is left out, which can move the gradients at and beside Ir. In our tests it moved some heavy elements' by next to nothing, and Bi's in Bi₂Se₃ by over half."], "values": {"sites": {"Ir": {"isomer_shift_mm_per_s": 1.76, "quadrupole_splitting_mm_per_s": 5.83, "Vzz_1e21_V_per_m2": 36.3, "asymmetry": 0.51, "Vzz_axis": "at 89° to its shortest bond (to Ge)"}}}, "structure": {"cell": {"a": 5.811, "b": 4.1, "c": 8.07, "beta": 111.1}, "sites": [["Y", "2e", 0.1853, 0.25, 0.4108], ["Y", "2e", 0.7291, 0.25, 0.9445], ["Ir", "2e", 0.14, 0.25, 0.7859], ["Ge", "2e", 0.6275, 0.25, 0.2928]], "relaxed_in": "r²SCAN", "starting_structure": "a calculated one from the Alexandria database"}, "ground_state": {"method": "r²SCAN", "program": "dft", "energy_above_hull_meV_per_atom": 22, "magnetic_order": "none"}, "notes_on_the_results": {"notes": ["The parameters are for atoms at rest. Velocities are for the γ ray of 73 keV. The splitting has the sign of eQVzz, for the ground level's tabulated quadrupole moment Q of +751 mb (Stone, IAEA, INDC(NDS)-0833, 2021).", "By Löwdin's projections in the DFT code, Ir's d orbitals hold 8.14 electrons, and dxy + dx²−y² − (dxz + dyz)/2 − dz² is −0.12, with z along the axis of Vzz. These counts move charge from anions to cations, so they compare only between sites with like neighbours, and to about 0.03 electron. A positive imbalance makes Vzz more positive, but uneven p orbitals, which aren't counted, often outweigh it.", "The isomer shift is against Ir metal, from the density at the nucleus by a straight line that is fitted to the measured shifts of 7 sites. So few sites make the known error itself unsure, and five of them are complex ions, which we calculated in salts of our own choice."]}, "run_times": {"this_property": ["r²SCAN single point with electric field gradients (8 atoms, 2,160 k-points): 44 s on 16 vCPUs (Intel Xeon).", "r²SCAN single point with electric field gradients on a coarser k-mesh as a check (8 atoms, 1,056 k-points): 1.7 min on 4 vCPUs (Intel Xeon).", "r²SCAN single point (8 atoms, 528 k-points): 15 s on 16 vCPUs (AMD EPYC).", "Together these used 22 vCPU-minutes."]}}